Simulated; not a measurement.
{"formula": "C34H42Cl2N2", "space_group": "P-1", "property": "band gap under pressure", "method": {"name": "r²SCAN+rVV10, from cells of slightly less and more volume with the shape and atoms relaxed, at 0 K", "program": "dft", "known_error": "In our tests of r²SCAN on nine mostly stiff crystals without moments, the gap's dE/d ln V was on average 1.0 eV from the measured one and its dE/dP 7 meV per GPa, though a soft crystal's error per GPa can be many times that."}, "notes": ["Its molecules, chains or layers are only weakly bound to one another, so the modulus, and any slope per GPa, is rough.", "The remaining notes are on the crystal's structure and ground state.", "In a crystal of molecules, the gap in r²SCAN+rVV10 was typically 35 to 45% narrower than by G₀W₀ in our tests."], "caution": "Some of these results are doubtful; see the notes after them.", "structure": {"cell": {"a": 6.253, "b": 10.129, "c": 10.949, "alpha": 83.44, "beta": 81.84, "gamma": 83.48}, "sites": [["C", "2i", 0.001, 0.334, 0.3489], ["C", "2i", 0.0395, 0.9241, 0.5034], ["C", "2i", 0.0412, 0.5238, 0.7134], ["C", "2i", 0.0557, 0.5286, 0.8509], ["C", "2i", 0.1116, 0.8203, 0.3011], ["C", "2i", 0.1838, 0.7496, 0.6636], ["C", "2i", 0.1843, 0.8927, 0.3853], ["C", "2i", 0.1995, 0.7514, 0.8022], ["C", "2i", 0.2415, 0.6099, 0.8648], ["C", "2i", 0.2363, 0.7965, 0.1884], ["C", "2i", 0.2555, 0.4575, 0.6521], ["C", "2i", 0.3871, 0.9416, 0.3544], ["C", "2i", 0.3976, 0.6817, 0.6019], ["C", "2i", 0.4412, 0.5397, 0.6647], ["C", "2i", 0.4375, 0.8457, 0.1609], ["C", "2i", 0.4559, 0.5449, 0.8025], ["C", "2i", 0.4857, 0.0818, 0.757], ["H", "2i", 0.0147, 0.3382, 0.4471], ["H", "2i", 0.046, 0.218, 0.6764], ["H", "2i", 0.0475, 0.801, 0.8467], ["H", "2i", 0.0606, 0.9405, 0.6819], ["H", "2i", 0.0923, 0.5337, 0.2967], ["H", "2i", 0.0845, 0.427, 0.8958], ["H", "2i", 0.0978, 0.4265, 0.1028], ["H", "2i", 0.1077, 0.1277, 0.4919], ["H", "2i", 0.1553, 0.2856, 0.3065], ["H", "2i", 0.1775, 0.7407, 0.1235], ["H", "2i", 0.2526, 0.6139, 0.9631], ["H", "2i", 0.2456, 0.4494, 0.5542], ["H", "2i", 0.2881, 0.3559, 0.6963], ["H", "2i", 0.3308, 0.8108, 0.812], ["H", "2i", 0.3288, 0.0434, 0.7803], ["H", "2i", 0.3891, 0.6788, 0.5031], ["H", "2i", 0.4489, 0.9993, 0.4168], ["H", "2i", 0.4058, 0.5077, 0.3796], ["H", "2i", 0.4116, 0.3972, 0.1866], ["H", "2i", 0.4911, 0.4441, 0.8475], ["H", "2i", 0.4707, 0.2579, 0.3912], ["N", "2i", 0.1499, 0.8909, 0.6132], ["Cl", "2i", 0.4012, 0.1839, 0.9785]], "relaxed_in": "r²SCAN+rVV10", "starting_structure": "a measured one from the Crystallography Open Database"}, "values": {"gap_slope_with_pressure_meV_per_GPa": -20.7, "gap_slope_with_log_volume_eV": 0.24, "least_direct_gap_slope_with_log_volume_eV": 0.12, "hydrostatic_bulk_modulus_GPa": 11.4}, "ground_state": {"method": "r²SCAN+rVV10", "program": "dft", "energy_above_hull_meV_per_atom": 142, "band_gap_eV": 3.65, "magnetic_order": "none"}, "notes_on_the_results": {"notes": ["With 2% less and more volume (steps of 0.02 in ln V), and the shape and atoms relaxed, the pressure changes by +0.25 and −0.21 GPa, which is a bulk modulus of 11.4 GPa. Each 1% of volume changes a by 0.34%, b by 0.34% and c by 0.36%, and the angles too.", "The r²SCAN+rVV10 gap changes by −5 meV when squeezed and by +5 meV when stretched, so dE/d ln V is 0.24 eV and dE/dP is −20.7 meV per GPa.", "The least direct gap changes by −2 meV when squeezed and by +2 meV when stretched, so its dE/d ln V is 0.12 eV and its dE/dP is −10.2 meV per GPa.", "A slope of under 1 eV in the volume is within the method's error, so even its sign is unsure."]}, "run_times": {"this_property": ["r²SCAN+rVV10 relaxation in a fixed cell, 11 runs (80 atoms, 64 k-points): from 19 s (1 step) to 6.4 min (8 steps) on 16 vCPUs, summing to 17 min.", "r²SCAN+rVV10 single point with band energies, 3 runs (80 atoms): from 11 s (16 k-points, bands at 36 k-points) to 17 s (18 k-points, bands at 49 k-points) on 16 vCPUs (AMD EPYC), summing to 42 s.", "Together these used 4.7 vCPU-hours."]}}